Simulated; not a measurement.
{"material": "ScGa on BP(001)", "family": "metallic compounds on III–V and II–VI semiconductors", "design": {"semiconductor": "BP", "face": "(001)", "contact": "ScGa"}, "name": "ScGa on BP(001)", "semiconductor": "BP", "semiconductor_face": "(001)", "contact": "ScGa", "contact_structure": "relaxed from COD 2310243", "contact_space_group": "Cmcm", "spin": "none, so any magnetic order is left out", "terminating_element": null, "segregated_element": null, "method": "Periodic cells of alternating semiconductor and contact, each with two interfaces and its own orientation of the contact, which takes the strain. The learned potential PET-MAD chose each cell's endings and arrangement. Our DFT code then relaxed all but the semiconductor's middle in r²SCAN (PAW, 480 eV). A barrier joins r²SCAN's Fermi level to the bulk's HSE06 band edges through the electrostatic potential in that middle, with spin–orbit coupling in the valence edge. It and the interface energy are means of the cell's two interfaces. The interface energy is against the bulk semiconductor and the strained contact, whose strain energy is the learned potential's, at the chemical potentials given, which are in the middle of any range that is left free, and against the pure element for any added atoms. That with no reservoir has each cell at the potentials that favour it least, of those that the two crystals allow. A relaxation has settled once its forces are under 0.12 eV/Å and the next step promises under 0.03 eV, or once they are under 0.35 eV/Å and two steps have gained under 0.03 eV.", "check_against_measurements": {"summary": "This method failed its comparison with measurements on such contacts. Against 47 published barriers of cleanly laid contacts on III–V crystals, nearly all pure metals and two on an antimony-covered face, it was 0.30 eV off (root mean square), and 0.19 eV too low on average. The difference between two contacts on one crystal was 0.22 eV off, which is worse than the 0.17 eV of predicting none, though the difference between two semiconductors under one metal did beat that. These compounds, the ordered alloys and interface energies are unchecked. So these values are this method's, and aren't known to be a real contact's.", "properties": {}}, "notes": ["with one cell, the barrier is that of the arrangement found, and another search could give a different one", "every interface is clean and at 0 K; the search lets the outer 3 to 4 Å of each crystal mix, which for a reactive metal can take up most or all of the contact, as that may be only 11 Å thick", "the search is short and can miss the lowest arrangement, and the barriers have no image lowering or band bending", "the k-mesh is shifted to leave out the zone's centre, so states at a band's very edge aren't sampled; a negative barrier means that the Fermi level lies in the band, and its size is rough", "VASP supplied the band edges' small steps from the k-mesh to the true extrema, and the spin–orbit shift"], "caution": "Some of these results are doubtful; see the notes after them.", "electron_barrier_eV": 0.77, "hole_barrier_eV": 1.18, "hse06_band_gap_eV": 1.95, "interface_energy_J_per_m2": 0.43, "interface_energy_with_no_reservoir_J_per_m2": 1.35, "values_are": "means over the cells", "cells_without_a_result": 0, "barrier_standard_error_eV": 0.14, "barrier_standard_error_is": "from the 0.14 eV by which such a contact's cells usually scatter", "chemical_potentials_against_the_elements_eV": {"B": -0.48, "P": -0.48, "Sc": -0.7, "Ga": -0.7}, "cells": [{"contact_face": "(110)", "contact_strains_percent": [1.4, -4.4], "area_angstrom2": 61.6, "formula": "B54Ga18P60Sc24", "electron_barrier_eV": 0.77, "hole_barrier_eV": 1.18, "interface_energy_J_per_m2": 0.43, "k_mesh": [4, 4, 1], "largest_force_eV_per_angstrom": 0.102, "relaxation_settled": true, "thickest_mixed_layer_angstrom": 0.0, "contact_atoms": 42, "contact_atoms_over_3.6_angstrom_from_the_semiconductors": 27, "structure_from_the_learned_potential": {"lattice_angstrom": [[6.409, 0.0, 0.0], [0.0, 9.614, 0.0], [-2.289, -2.425, 35.441]], "species": ["Ga", "Ga", "Ga", "Ga", "Ga", "Ga", "Sc", "Sc", "Sc", "Sc", "Sc", "Sc", "P", "P", "P", "P", "P", "P", "B", "B", "B", "B", "B", "B", "P", "P", "P", "P", "P", "P", "B", "B", "B", "B", "B", "B", "P", "P", "P", "P", "P", "P", "B", "B", "B", "B", "B", "B", "P", "P", "P", "P", "P", "P", "B", "B", "B", "B", "B", "B", "P", "P", "P", "P", "P", "P", "B", "B", "B", "B", "B", "B", "P", "P", "P", "P", "P", "P", "B", "B", "B", "B", "B", "B", "P", "P", "P", "P", "P", "P", "B", "B", "B", "B", "B", "B", "P", "P", "P", "P", "P", "P", "B", "B", "B", "B", "B", "B", "P", "P", "P", "P", "P", "P", "B", "B", "B", "B", "B", "B", "P", "P", "P", "P", "P", "P", "Sc", "Sc", "Sc", "Sc", "Sc", "Sc", "Ga", "Ga", "Ga", "Ga", "Ga", "Ga", "Sc", "Sc", "Sc", "Sc", "Sc", "Sc", "Ga", "Ga", "Ga", "Ga", "Ga", "Ga", "Sc", "Sc", "Sc", "Sc", "Sc", "Sc"], "cartesian_positions_angstrom": [[6.03, 2.61, -14.251], [1.89, 8.889, -14.08], [3.95, 5.821, -14.003], [5.94, 0.043, -13.827], [3.646, 3.326, -13.797], [1.538, 6.425, -13.544], [1.56, 1.658, -12.557], [6.151, 4.65, -12.086], [4.634, 1.535, -12.123], [3.261, 8.116, -11.652], [0.089, 8.227, -11.516], [3.099, 4.657, -11.414], [4.854, 6.388, -10.334], [1.577, 6.401, -10.288], [1.515, 2.991, -10.256], [1.648, 0.255, -10.239], [4.838, 3.105, -10.183], [4.809, 0.081, -10.128], [3.212, 6.41, -9.132], [3.177, 3.202, -9.109], [6.412, 6.416, -9.082], [0.039, 9.618, -9.062], [3.203, 9.622, -9.045], [6.402, 3.189, -9.036], [3.196, 4.807, -7.966], [3.196, 8.004, -7.954], [0.012, 4.807, -7.946], [0.02, 8.012, -7.939], [3.204, 1.618, -7.914], [6.406, 1.597, -7.896], [4.808, 4.809, -6.826], [4.808, 8.013, -6.822], [1.604, 4.818, -6.811], [1.61, 7.997, -6.803], [1.604, 1.604, -6.786], [4.804, 1.606, -6.786], [1.605, 3.212, -5.667], [1.605, 6.407, -5.664], [1.608, -0.007, -5.666], [4.808, 3.214, -5.669], [4.806, 6.41, -5.681], [4.8, -0.004, -5.669], [3.205, -0.004, -4.529], [3.207, 3.209, -4.533], [3.208, 6.41, -4.536], [6.408, -0.003, -4.535], [6.41, 3.21, -4.533], [6.408, 6.408, -4.537], [3.205, 1.602, -3.399], [3.205, 4.807, -3.399], [3.205, 8.012, -3.399], [6.409, 1.602, -3.399], [6.409, 4.807, -3.399], [6.409, 8.012, -3.399], [4.807, 8.012, -2.266], [4.807, 1.602, -2.266], [4.807, 4.807, -2.266], [1.602, 8.012, -2.266], [1.602, 1.602, -2.266], [1.602, 4.807, -2.266], [4.807, 9.614, -1.133], [4.807, 3.205, -1.133], [4.807, 6.409, -1.133], [1.602, 9.614, -1.133], [1.602, 3.205, -1.133], [1.602, 6.409, -1.133], [0.0, 6.409, 0.0], [0.0, 0.0, 0.0], [0.0, 3.205, 0.0], [3.205, 6.409, 0.0], [3.205, 0.0, 0.0], [3.205, 3.205, 0.0], [0.0, 8.012, 1.133], [0.0, 1.602, 1.133], [0.0, 4.807, 1.133], [3.205, 8.012, 1.133], [3.205, 1.602, 1.133], [3.205, 4.807, 1.133], [1.602, 4.807, 2.266], [1.602, 8.012, 2.266], [1.602, 1.602, 2.266], [4.807, 4.807, 2.266], [4.807, 8.012, 2.266], [4.807, 1.602, 2.266], [1.602, 6.409, 3.399], [1.602, 0.0, 3.399], [1.602, 3.205, 3.399], [4.807, 6.409, 3.399], [4.807, 0.0, 3.399], [4.807, 3.205, 3.399], [3.203, 3.201, 4.532], [3.204, 6.418, 4.529], [3.204, 0.0, 4.536], [0.003, 3.2, 4.536], [-0.002, 6.412, 4.537], [0.0, -0.004, 4.536], [3.199, 4.814, 5.645], [3.204, 8.015, 5.678], [3.202, 1.6, 5.674], [-0.002, 4.806, 5.667], [-0.001, 8.011, 5.681], [0.006, 1.594, 5.672], [4.785, 4.806, 6.781], [4.813, 1.602, 6.8], [1.614, 4.813, 6.79], [1.602, 8.012, 6.819], [1.602, 1.586, 6.824], [4.805, 8.018, 6.826], [4.776, 3.21, 7.905], [1.593, 3.22, 7.912], [4.808, 6.382, 7.928], [1.622, 6.405, 7.937], [4.81, 0.028, 7.958], [1.61, 9.589, 7.98], [6.388, 3.279, 9.014], [0.008, 6.387, 9.056], [3.172, 3.17, 9.068], [6.406, 0.018, 9.106], [3.224, 6.396, 9.1], [3.23, 9.609, 9.117], [6.353, 1.734, 10.131], [6.318, 7.952, 10.191], [3.21, 4.741, 10.205], [3.424, 8.003, 10.274], [3.041, 1.571, 10.31], [6.398, 4.822, 10.315], [1.882, 6.458, 11.477], [4.679, 3.162, 11.571], [0.534, 0.109, 11.828], [1.449, 3.285, 12.089], [5.274, 6.617, 12.272], [3.541, 0.045, 12.434], [3.464, 4.906, 13.628], [5.691, 1.705, 13.704], [1.436, 8.042, 13.739], [1.078, 5.568, 14.067], [3.295, 2.401, 14.085], [5.483, 8.796, 14.153], [3.495, 7.165, 15.322], [5.533, 4.01, 15.28], [1.347, 0.759, 15.296], [2.4, 4.131, 16.266], [4.567, 0.934, 16.28], [0.328, 7.286, 16.295], [0.41, 2.501, 17.398], [2.587, 8.908, 17.439], [4.717, 5.684, 17.436], [0.242, 0.033, 17.971], [2.384, 6.424, 18.0], [4.491, 3.251, 17.974], [4.69, 7.985, 19.108], [0.396, 4.784, 19.134], [2.453, 1.691, 19.114], [3.664, 4.9, 20.144], [5.705, 1.8, 20.085], [1.48, 8.15, 20.087]]}, "structure_relaxed_in_r2scan": {"lattice_angstrom": [[6.409, 0.0, 0.0], [0.0, 9.614, 0.0], [-2.19, -2.393, 35.4]], "species": ["Ga", "Ga", "Ga", "Ga", "Ga", "Ga", "Sc", "Sc", "Sc", "Sc", "Sc", "Sc", "P", "P", "P", "P", "P", "P", "B", "B", "B", "B", "B", "B", "P", "P", "P", "P", "P", "P", "B", "B", "B", "B", "B", "B", "P", "P", "P", "P", "P", "P", "B", "B", "B", "B", "B", "B", "P", "P", "P", "P", "P", "P", "B", "B", "B", "B", "B", "B", "P", "P", "P", "P", "P", "P", "B", "B", "B", "B", "B", "B", "P", "P", "P", "P", "P", "P", "B", "B", "B", "B", "B", "B", "P", "P", "P", "P", "P", "P", "B", "B", "B", "B", "B", "B", "P", "P", "P", "P", "P", "P", "B", "B", "B", "B", "B", "B", "P", "P", "P", "P", "P", "P", "B", "B", "B", "B", "B", "B", "P", "P", "P", "P", "P", "P", "Sc", "Sc", "Sc", "Sc", "Sc", "Sc", "Ga", "Ga", "Ga", "Ga", "Ga", "Ga", "Sc", "Sc", "Sc", "Sc", "Sc", "Sc", "Ga", "Ga", "Ga", "Ga", "Ga", "Ga", "Sc", "Sc", "Sc", "Sc", "Sc", "Sc"], "cartesian_positions_angstrom": [[5.948, 2.58, -14.216], [1.761, 8.873, -14.116], [3.891, 5.764, -14.011], [5.814, -0.008, -13.761], [3.496, 3.269, -13.768], [1.477, 6.393, -13.579], [1.467, 1.636, -12.467], [6.059, 4.696, -12.119], [4.57, 1.547, -12.042], [3.315, 8.07, -11.826], [0.123, 8.135, -11.556], [3.023, 4.737, -11.454], [4.85, 6.402, -10.319], [1.608, 6.432, -10.24], [1.486, 3.119, -10.286], [1.694, 0.104, -10.293], [4.815, 3.182, -10.192], [4.824, 0.003, -10.149], [3.228, 6.419, -9.104], [3.156, 3.224, -9.122], [6.416, 6.423, -9.088], [0.062, 9.594, -9.09], [3.217, 9.6, -9.05], [6.392, 3.211, -9.047], [3.198, 4.812, -7.954], [3.213, 8.006, -7.933], [0.006, 4.816, -7.946], [0.026, 8.01, -7.932], [3.196, 1.617, -7.961], [6.415, 1.594, -7.948], [4.806, 4.809, -6.817], [4.82, 8.016, -6.805], [1.604, 4.82, -6.807], [1.615, 7.994, -6.793], [1.605, 1.603, -6.812], [4.805, 1.604, -6.82], [1.605, 3.207, -5.677], [1.606, 6.406, -5.659], [1.608, -0.001, -5.674], [4.811, 3.206, -5.679], [4.809, 6.41, -5.674], [4.805, 0.005, -5.674], [3.206, 0.0, -4.534], [3.207, 3.205, -4.538], [3.208, 6.409, -4.531], [6.411, 0.002, -4.538], [6.411, 3.206, -4.538], [6.41, 6.407, -4.532], [3.205, 1.602, -3.399], [3.205, 4.807, -3.399], [3.205, 8.012, -3.399], [6.409, 1.602, -3.399], [6.409, 4.807, -3.399], [6.409, 8.012, -3.399], [4.807, 8.012, -2.266], [4.807, 1.602, -2.266], [4.807, 4.807, -2.266], [1.602, 8.012, -2.266], [1.602, 1.602, -2.266], [1.602, 4.807, -2.266], [4.807, 9.614, -1.133], [4.807, 3.205, -1.133], [4.807, 6.409, -1.133], [1.602, 9.614, -1.133], [1.602, 3.205, -1.133], [1.602, 6.409, -1.133], [0.0, 6.409, 0.0], [0.0, 0.0, 0.0], [0.0, 3.205, 0.0], [3.205, 6.409, 0.0], [3.205, 0.0, 0.0], [3.205, 3.205, 0.0], [0.0, 8.012, 1.133], [0.0, 1.602, 1.133], [0.0, 4.807, 1.133], [3.205, 8.012, 1.133], [3.205, 1.602, 1.133], [3.205, 4.807, 1.133], [1.602, 4.807, 2.266], [1.602, 8.012, 2.266], [1.602, 1.602, 2.266], [4.807, 4.807, 2.266], [4.807, 8.012, 2.266], [4.807, 1.602, 2.266], [1.602, 6.409, 3.399], [1.602, 0.0, 3.399], [1.602, 3.205, 3.399], [4.807, 6.409, 3.399], [4.807, 0.0, 3.399], [4.807, 3.205, 3.399], [3.203, 3.203, 4.535], [3.203, 6.415, 4.532], [3.203, -0.002, 4.539], [0.001, 3.203, 4.538], [-0.003, 6.41, 4.541], [-0.001, -0.005, 4.536], [3.194, 4.814, 5.654], [3.201, 8.012, 5.681], [3.204, 1.598, 5.674], [-0.009, 4.806, 5.675], [-0.007, 8.01, 5.682], [0.003, 1.596, 5.668], [4.775, 4.808, 6.798], [4.816, 1.601, 6.802], [1.605, 4.81, 6.799], [1.595, 8.009, 6.819], [1.6, 1.594, 6.814], [4.8, 8.013, 6.831], [4.777, 3.205, 7.92], [1.59, 3.21, 7.925], [4.794, 6.393, 7.954], [1.602, 6.403, 7.947], [4.81, 0.019, 7.962], [1.605, 9.604, 7.963], [6.394, 3.271, 9.029], [-0.014, 6.379, 9.088], [3.164, 3.156, 9.082], [6.414, 0.012, 9.105], [3.198, 6.405, 9.101], [3.219, 9.625, 9.104], [6.295, 1.711, 10.138], [6.342, 7.962, 10.205], [3.251, 4.752, 10.19], [3.303, 8.049, 10.244], [3.024, 1.549, 10.329], [6.452, 4.816, 10.323], [2.028, 6.445, 11.545], [4.679, 3.177, 11.547], [0.669, 0.12, 11.783], [1.442, 3.312, 12.064], [5.366, 6.597, 12.194], [3.669, 0.052, 12.399], [3.522, 4.923, 13.617], [5.808, 1.769, 13.691], [1.563, 8.096, 13.764], [1.112, 5.604, 14.068], [3.348, 2.403, 14.052], [5.584, 8.803, 14.128], [3.582, 7.176, 15.321], [5.585, 4.042, 15.275], [1.406, 0.797, 15.318], [2.432, 4.14, 16.234], [4.602, 0.924, 16.231], [0.384, 7.275, 16.286], [0.434, 2.507, 17.394], [2.631, 8.931, 17.45], [4.763, 5.698, 17.435], [0.259, 0.023, 17.938], [2.429, 6.426, 18.0], [4.493, 3.245, 17.93], [4.701, 8.005, 19.11], [0.424, 4.774, 19.12], [2.469, 1.699, 19.114], [3.689, 4.88, 20.112], [5.713, 1.795, 20.031], [1.469, 8.127, 20.069]]}}], "notes_on_the_results": {"notes": ["in cell 1 the two interfaces together are rich in the semiconductor's anions, as the search could choose among a face's endings and add atoms; a real contact with fewer to draw on could have another barrier", "the search could add or remove atoms at the chemical potentials given, as if from a reservoir, and the interface energy includes what that gained; had the two crystals been their only source, with pure elements left over, the same cells would give 1.35 J/m², or less if those elements reacted in turn"]}, "run_times": ["structure search with the learned potential PET-MAD (156 atoms): 1,035 s on 16 vCPUs (AMD EPYC).", "r²SCAN relaxation in our DFT code (156 atoms): 125 s on 16 vCPUs (AMD EPYC).", "r²SCAN single point in our DFT code (156 atoms): 298 s on 16 vCPUs (AMD EPYC)."]}